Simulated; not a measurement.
{"formula": "TmBe13", "space_group": "Fm-3c", "property": "surface energy and work function", "of": {"face": "(1 1 1)", "terminations": ["3 Be, with Tm at 0.24 Å beneath it as cut", "3 Be, with Be at 0.37 Å beneath it as cut"]}, "method": {"name": "r²SCAN on a slab", "program": "our DFT code", "known_error": "In our r²SCAN tests, work functions were 0.2 eV too low on average and up to 0.7 (37 faces of 16 crystals), and five elements' mean surface energies within 21% of measurement; compounds' are untested."}, "notes": ["The surface stress is rough: in our test on one face of a metal, it went from 0.8 to 1.9 N/m with the mesh and the thickness.", "The cut breaks 54.0 Be–Be (2.13 to 2.32 Å) and 27.0 Tm–Be (2.98 Å) bonds per nm², for the two new faces together.", "The slab's two sides differ, so its energy and stress are their means, and any pair of numbers is in the order of the terminations.", "The slab is bare and stoichiometric. A learned potential (PET-OMat) chose its cut and starting positions, from which r²SCAN relaxed it, with its middle held. A reconstruction may have been missed, and no other thickness was tried.", "The remaining notes are on the crystal's structure and ground state.", "Tm is calculated as trivalent, with its 4f electrons held in the core, so their moment and levels are left out. Its PAW file is pslibrary's, regenerated with an added f projector that was set by agreement with VASP."], "structure": {"cell": {"a": 10.132}, "sites": [["Tm", "8a", 0.25, 0.25, 0.25], ["Be", "8b", 0, 0, 0], ["Be", "96i", 0, 0.1144, 0.1768]], "relaxed_in": "r²SCAN", "starting_structure": "a calculated one from the Materials Project", "slab": {"atoms": 56, "thickness_A": 11.7, "surface_cell": {"a": 7.16, "b": 7.16, "gamma": 120.0}}}, "values": {"mean_surface_energy_J_per_m2": 2.57, "work_function_eV": [4.42, 4.61], "mean_tensile_surface_stress_averaged_over_directions_N_per_m": 1.7, "outer_atoms_move_out_from_slab_middle_A": [{"Be": -0.06}, {"Be": -0.1}]}, "ground_state": {"method": "r²SCAN", "program": "our DFT code", "energy_above_hull_meV_per_atom": 0, "magnetic_order_without_4f_moments": "none"}, "notes_on_the_results": {"notes": ["Another cut of this face gives 2.61 J/m², as the mean of its two sides."]}, "run_times": {"this_property": ["The learned potential PET-OMat, first guess at the structure, which DFT may not use (28 atoms): 18 s on 4 vCPUs (AMD EPYC).", "The learned potential PET-OMat, screening and relaxations of candidate slabs, 4 runs: from 75 s (at most 112 atoms, 1 face) to 5.0 min (at most 200 atoms, 5 faces) on 16 vCPUs (AMD EPYC), summing to 13 min.", "Our DFT code, r²SCAN relaxation in a fixed cell, 6 runs (cell with vacuum): from 24 s (84 atoms, 36 k-points, 4 steps) to 2.1 min (84 atoms, 24 k-points, 4 steps) on 16 vCPUs, summing to 6.9 min.", "Our DFT code, r²SCAN single point, 10 runs: from 28 s (28 atoms, 768 k-points) to 3.8 min (84 atoms, 48 k-points, cell with vacuum) on 16 vCPUs, summing to 15 min.", "Together these used 9.5 vCPU-hours.", "These runs were for 6 cuts of its faces together."]}}